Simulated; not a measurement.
{"fragment": "cyclo[CH2CH2CH2CH2CH2CH2]", "formula": "C6H12", "face": "C54-TiSi₂(111)", "about": "Part of a network of reactions for the thermal atomic layer deposition of TiSi2 on itself. The slab was cut from the crystal at rev-vdW-DF2's lattice (a = 4.805, b = 8.267, c = 8.541 Å), and is 6.9 Å thick, with its lowest 42% of atoms held and Si outermost. In rev-vdW-DF2 it had the lowest surface energy of 26 endings of 9 low-index faces that aren't polar, each in its smallest cell, at chemical potentials midway between those of the film's equilibria with its two neighbouring solids. In rev-vdW-DF2's tests of this slab with Cl, CO and an adatom, a finer k-mesh than the energies' moved an energy of adsorption by up to 0.01 eV (1.1%), a wider cell (where the site was the same) by 0.006 eV (0.5%), and more held layers by 0.04 eV (3.5%), where the percentages are of those energies' mean size. The film is taken to be this form of the crystal, though it may grow in another, or be amorphous.", "method": "Plane-wave PAW DFT. rev-vdW-DF2 made the structures and vibrations, from starts that learned potentials proposed, and r²SCAN+rVV10, optB88-vdW and RPBE are single points on those structures. optB88-vdW is close kin to rev-vdW-DF2, so their agreement shows little, and RPBE has no dispersion, so it binds large fragments too weakly. A star marks what is adsorbed. Each fragment is alone in its cell on a clean face, where a film that grows is crowded and rough. Energies are electronic, with no zero-point energy unless they say so. The slab is Ti24Si48, with its lowest 30 atoms held, in a cell of 1.36 nm² by 25 Å, with a dipole correction. Its k-mesh is 2×2 shifted for structures and 3×3 for energies, which are extrapolated from a Gaussian smearing of 0.2 eV. Each energy had a search for lower electronic states. rev-vdW-DF2's also tested for a magnet, and the other methods have spin only where it found one. Free molecules and solids were relaxed in rev-vdW-DF2 too, in cells and meshes of their own, and each method has one cutoff for them and the slab. Atoms count as bonded within 1.22 times the sum of their covalent radii plus 0.1 Å, and hollows of different stacking aren't told apart. Wavenumbers are with the slab held still, so by the reduced mass the stretch of a bond to one of its atoms is too low, by up to about half where that atom is much the lighter.", "search": "The learned potential PET-MAD relaxed 112 starts, which were made by docking it at random sites. It then tried 96 changes to the lowest. Another learned potential relaxed 144 more starts. DFT relaxed 5 of the proposed structures.", "known_errors": ["Against 9 binding energies of H, O and small molecules on Ru, Rh and Ir, derived from measurements, the mean absolute error was 0.33 eV (29% of the mean size) in rev-vdW-DF2, 0.49 (43%) in r²SCAN+rVV10, 0.33 (29%) in optB88-vdW and 0.29 (25%) in RPBE. In rev-vdW-DF2, all of them were too strong. RPBE's error is mostly that of NH₃ and two alkanes, which it binds too weakly or not at all. In rev-vdW-DF2, 7 differences between them of over 0.2 eV (0.61 on average) were 25% off, and 100% had the right sign. So rev-vdW-DF2 missed our pass mark (0.2 eV and 25%, with differences under 50% off and 85% right in sign). Trends between faces are barely tested. No measured case had a halogen, a precursor or a large ligand, or was on Mo or a compound.", "A random 75 early fragments were searched again, about three times as hard and from another seed. In rev-vdW-DF2 that found a state over 0.1 eV lower (3% of a mean formation energy) in 6 of them, by at most 0.8 eV. The larger ones among them had had about 50 to 65 starts on PET-MAD, where later ones have 112."], "adsorption_energy_eV": {"reaction": "cyclo[CH2CH2CH2CH2CH2CH2](g) → cyclo[CH2CH2CH2CH2CH2CH2]*", "rev-vdW-DF2": -0.43, "r²SCAN+rVV10": -0.43, "optB88-vdW": -0.54, "RPBE": 0.26, "range": "0.80 eV, 193% of their mean size (0.11 eV without RPBE)", "signs": "differ, but only by RPBE's"}, "formation_energy_eV": {"reaction": "6 CH4(g) → cyclo[CH2CH2CH2CH2CH2CH2]* + 6 H2(g)", "rev-vdW-DF2": 3.38, "r²SCAN+rVV10": 3.92, "optB88-vdW": 3.29, "RPBE": 4.97, "range": "1.68 eV, 43% of their mean size (0.63 eV without RPBE)", "signs": "agree"}, "desorption": {"about": "Whole, by detailed balance with an ideal gas, assuming that every collision sticks with no barrier, on 15 sites a nm². It may react sooner. The adsorbate's atoms vibrate harmonically on a rigid slab, with imaginary modes and those under 50 cm⁻¹ raised to that, which understates the entropy of what is loosely bound.", "°C": [200, 300, 400], "rev-vdW-DF2_zero_point_change_on_adsorbing_eV": -0.0, "free_energy_of_adsorption_at_10_Pa_eV": {"rev-vdW-DF2": [0.66, 0.88, 1.1], "r²SCAN+rVV10": [0.67, 0.89, 1.1], "optB88-vdW": [0.56, 0.78, 0.99]}, "log10_rate_constant_per_s": {"rev-vdW-DF2": [11.0, 11.7, 12.1], "r²SCAN+rVV10": [11.1, 11.7, 12.1], "optB88-vdW": [9.9, 10.7, 11.3], "range": [1.2, 1.0, 0.8]}, "unbound_at_this_structure_or_too_weakly_bound_for_a_rate_in": ["RPBE"]}, "in_rev-vdW-DF2": {"bonded": "no bond to the slab", "bonds_to_the_slab_Å": "none, and the nearest contact is 2.88 Å", "own_bonds_Å": {"C1–C4": 1.53, "C4–C7": 1.53, "C7–C10": 1.53, "C10–C13": 1.53, "C1–C16": 1.53, "C13–C16": 1.53}, "bader_charge_e": -0.06, "bader_charges_e": {"C1": 0.04, "C4": 0.04, "C7": 0.04, "C10": 0.04, "C13": 0.04, "C16": 0.04}, "work_function_eV": {"clean": 4.68, "with_it": 4.55}, "largest_move_of_a_slab_atom_Å": 0.03, "wavenumbers_cm-1": "24 36 44 51 54 72 232 235 371 420 422 503 765 767 791 850 853 884 885 1011 1016 1017 1040 1081 1088 1137 1240 1240 1249 1250 1304 1314 1322 1323 1338 1338 1413 1422 1428 1428 1430 1446 2834 2882 2887 2901 2905 2907 2934 2940 2945 2950 2952 2955", "structure_Å": "C1 0.00 0.00 3.59; H2 -0.08 0.00 4.69; H3 -0.87 -0.57 3.21; C4 -0.05 1.44 3.08; H5 -0.08 1.42 1.97; H6 -0.98 1.94 3.40; C7 1.17 2.25 3.52; H8 1.13 3.27 3.10; H9 1.15 2.37 4.62; C10 2.47 1.55 3.11; H11 2.54 1.54 2.00; H12 3.35 2.13 3.46; C13 2.53 0.11 3.62; H14 2.58 0.12 4.73; H15 3.45 -0.38 3.27; C16 1.30 -0.69 3.18; H17 1.35 -1.71 3.58; H18 1.32 -0.79 2.08"}, "run_times": ["a search for a fragment's poses with the learned potential PET-MAD (90 atoms): 514 s on 16 vCPUs (AMD EPYC).", "relaxations with a learned potential, and not DFT (90 atoms): 20 s on one shared H100.", "rev-vdW-DF2 relaxation of a slab, 6 runs (72 to 90 atoms): 25 to 242 s each on 16 vCPUs (AMD EPYC).", "rev-vdW-DF2 single point on a slab, with a search for lower electronic states, 3 runs (72 to 90 atoms): 14 to 272 s each on 16 vCPUs (AMD EPYC).", "r²SCAN+rVV10 single point on a slab, with a search for lower electronic states, 2 runs (72 to 90 atoms): 85 to 206 s each on 16 vCPUs (AMD EPYC).", "optB88-vdW single point on a slab, with a search for lower electronic states, 2 runs (72 to 90 atoms): 27 to 36 s each on 16 vCPUs (AMD EPYC).", "RPBE single point on a slab, with a search for lower electronic states, 2 runs (72 to 90 atoms): 19 to 26 s each on 16 vCPUs (AMD EPYC).", "rev-vdW-DF2 force constants of an adsorbate by finite differences in the DFT code, 3 runs (90 atoms): 442 to 1,196 s each on 16 vCPUs (AMD EPYC, Intel Xeon)."]}